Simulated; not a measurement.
{"guest": "H", "face": "Ru(10-15)", "about": "H on the face and between the atoms under it. That bears on whether it gathers at the face of a growing film of Ru, or is buried in it. The face was cut from the crystal with a = 2.71, c = 4.28 Å. It has narrow (0001) terraces, between steps of both close-packed sorts.", "coverage": "15 H atoms in the cell, or 14.8 on each nm². One goes under the face while the others stay on their sites.", "method": "Plane-wave PAW DFT in VASP 6.6.1, with its usual datasets at 450 eV. rev-vdW-DF2 made the structures, from the proposals of the learned potential PET-MAD. RPBE, BEEF-vdW and r²SCAN+rVV10 are single points on those, with all lengths scaled to each one's own lattice. The face is an ideal one, in a small cell with no other defect, and energies are electronic unless they say otherwise. The slab is Ru78, 9.6 Å thick with its lowest 21 atoms held, in a cell of 1.01 nm² by 23.3 Å. Its k-mesh is 2×3 shifted for structures and 3×4 shifted for energies, which are extrapolated from a Gaussian smearing of 0.2 eV, and have a dipole correction. The slab's runs have no spin, and each state was tested for a magnet from one start in rev-vdW-DF2. Against rev-vdW-DF2's, lengths are +0.9% in RPBE, +0.8% in BEEF-vdW, -0.3% in r²SCAN+rVV10. A depth is measured from the surface that a ball of radius 4 Å traces as it rolls over the film's nuclei. An atom is on the face where that is negative, shallow down to 2.15 Å, and deep from there to 4.3 Å.", "search": "PET-MAD relaxed 64 layers on the lone atom's sites, and DFT 3 of them. The layer is the lowest whose atoms all stay apart and on the face. The atom that goes under is PET-MAD's most weakly bound, among those whose removal moves no other by over 0.9 Å, if there are any. PET-MAD relaxed 480 starts of that atom, on the face and under it, and found 130 minima that leave the other atoms on their sites. DFT relaxed the lowest few of each zone, and also started in up to three shallow holes where PET-MAD has no minimum. A zone's state is the lowest that ended there. Any structure in which whole planes of the film had slid was set aside, even if lower, since these values are for the unfaulted film. PET-MAD then tried 96 bands between near minima, and 48 pushes of the atom. A top is the highest saddle that DFT converged on the lowest route that was found between two states, and was followed down on both sides. A route may begin at any site on the face whose depth is less than −0.8 Å, since moves along the face are taken to be easier. A lower state or route may exist, and a hop this near the face needn't have the bulk's barrier.", "known_errors": ["Our check against measurements, mostly quoted ones, had only lone atoms in pure metals, with no halogen and only two on a lattice site. It added the interstitials' zero-point energies. For the deepest H's energy against the enthalpy of solution in the bulk, in 14 cases (H), rev-vdW-DF2 was off by a mean 0.11 eV (24% of their mean size), and by 21% in the changes between them, which met our mark. The first figure is 42% in RPBE, 52% in BEEF-vdW and 23% in r²SCAN+rVV10. For the face's state against the deepest, beside the enthalpy of segregation, in 15 cases (C, S, Si and H), rev-vdW-DF2 was off by a mean 0.29 eV (23% of their mean size), and by 56% in the changes between them, which missed our mark. The first figure is 25% in RPBE, 25% in BEEF-vdW and 30% in r²SCAN+rVV10. Those on a lattice site were off by 0.70 eV (50%) and 0.75 eV (79%), against measurements that we had marked beforehand as weak.", "For the barriers against measured ones, most of which are of diffusion in the bulk and were set beside the inner hop's, in 15 cases (C, H, N and O), rev-vdW-DF2 was off by a mean 0.24 eV (18% of their mean size), and by 34% in the changes between them, which missed our mark. The first figure is 17% in RPBE, 19% in BEEF-vdW and 19% in r²SCAN+rVV10.", "In random samples, the differences between a case's states and tops moved by a mean 0.01 eV (1% of their mean size) and at most 0.10 eV, in 174 cases, with two more k-points each way in rev-vdW-DF2. Lone atoms' formation energies then moved by a mean 0.01 eV (1% of their mean size) and at most 0.14 eV, in 171 cases. The Bader charges' grid wasn't tested.", "Our DFT code, a second code with its own datasets, differed on the energies between states and tops by a mean 0.02 eV (1% of their mean size) and at most 0.14 eV, in 122 cases, and in r²SCAN+rVV10 by a mean 0.02 eV (1% of their mean size) and at most 0.15 eV, in 122 cases. It didn't repeat the formation energies.", "On lattice sites, a larger slab moved those differences in rev-vdW-DF2 by a mean 0.11 eV (13% of their mean size) and at most 0.53 eV, in 18 cases, and the formation energies by a mean 0.09 eV (5% of their mean size) and at most 0.59 eV, in 20 cases.", "Between the atoms, a larger slab moved those differences in rev-vdW-DF2 by a mean 0.08 eV (4% of their mean size) and at most 0.37 eV, in 9 cases, and the formation energies by a mean 0.05 eV (4% of their mean size) and at most 0.20 eV, in 9 cases.", "With three times the starts, on the same potential, 1 of 119 states and 1 of 15 tops were new or over 0.05 eV lower."], "states": {"on the face": {"mean_formation_energy_eV": {"from": "½ H2, in the gas", "rev-vdW-DF2": -0.51, "RPBE": -0.37, "BEEF-vdW": -0.32, "r²SCAN+rVV10": -0.6, "range": "0.28 eV, 62% of their mean size", "signs": "agree"}, "in_rev-vdW-DF2": {"depth_Å": -0.63, "height_over_the_clean_face's_outermost_atoms_Å": -0.19, "nearest_neighbours_Å": {"Ru": [1.87, 1.98, 2.01, 2.03]}, "nearest_other_guest_Å": 2.51, "bader_charge_e": -0.19, "largest_move_of_a_film_atom_Å": 0.12, "strain_energy_of_the_film_without_its_guests_on_the_structures_mesh_eV": 0.48, "wavenumbers_cm-1": "490 735 1013", "it_and_its_neighbours_Å": "H 0.00 0.00 -0.19; Ru 1.84 0.20 0.09; Ru -1.86 -0.19 -0.82; Ru 0.49 -1.31 -1.62; Ru 0.19 1.42 -1.62; H -5.28 -4.64 0.20; H 1.41 1.54 1.21; H 2.04 -3.84 1.23; H -4.30 -0.45 1.11; H 1.83 -1.17 1.24; H -4.01 -3.14 1.11; H -5.87 0.75 0.20; H -4.59 2.25 1.11; H -1.78 -4.26 0.46; H 3.60 0.40 0.57; H -2.37 1.12 0.46; H -2.08 -1.58 0.46; H 3.35 3.11 0.56; H -5.59 -1.96 0.21"}}, "shallow": {"energy_over_that_on_the_face_eV": {"rev-vdW-DF2": 0.66, "RPBE": 0.6, "BEEF-vdW": 0.61, "r²SCAN+rVV10": 0.67, "range": "0.07 eV, 11% of their mean size", "signs": "agree"}, "in_rev-vdW-DF2": {"depth_Å": 0.63, "height_over_the_clean_face's_outermost_atoms_Å": -1.01, "nearest_neighbours_Å": {"Ru": [1.84, 1.84, 1.94, 1.95, 2.04, 2.04]}, "nearest_other_guest_Å": 2.31, "bader_charge_e": -0.18, "largest_move_of_a_film_atom_Å": 0.16, "strain_energy_of_the_film_without_its_guests_on_the_structures_mesh_eV": 0.77, "wavenumbers_cm-1": "869 952 1119", "it_and_its_neighbours_Å": "H 0.00 0.00 -1.01; Ru -0.49 1.37 0.11; Ru -0.18 -1.45 0.11; Ru -1.83 -0.20 -1.63; Ru 1.91 0.21 -0.69; Ru 0.59 -1.32 -2.46; Ru 0.29 1.42 -2.46; H 4.43 1.85 0.21; H -0.68 -0.07 1.19; H -0.81 2.69 1.29; H -6.26 -2.04 1.11; H -0.21 -2.81 1.28; H 5.71 3.34 1.11; H 4.72 -0.85 0.21; H 6.00 0.65 1.11; H -4.63 2.22 0.46; H 1.64 -1.17 0.55; H -4.34 -0.47 0.46; H -4.05 -3.16 0.46; H 1.35 1.50 0.55; H 5.00 -3.54 0.22"}}, "deep": {"energy_over_that_on_the_face_eV": {"rev-vdW-DF2": 0.65, "RPBE": 0.61, "BEEF-vdW": 0.61, "r²SCAN+rVV10": 0.67, "range": "0.06 eV, 9% of their mean size", "signs": "agree"}, "in_rev-vdW-DF2": {"depth_Å": 2.92, "height_over_the_clean_face's_outermost_atoms_Å": -3.56, "nearest_neighbours_Å": {"Ru": [1.92, 1.94, 1.95, 1.95, 1.95, 1.95]}, "nearest_other_guest_Å": 4.29, "bader_charge_e": -0.17, "largest_move_of_a_film_atom_Å": 0.14, "strain_energy_of_the_film_without_its_guests_on_the_structures_mesh_eV": 0.57, "wavenumbers_cm-1": "828 876 956", "it_and_its_neighbours_Å": "H 0.00 0.00 -3.56; Ru -1.85 -0.20 -4.04; Ru 0.23 1.41 -4.88; Ru 1.87 0.20 -3.06; Ru 0.53 -1.33 -4.88; Ru -0.51 1.33 -2.23; Ru -0.22 -1.41 -2.23; H -1.74 -2.92 0.21; H 4.80 3.24 1.17; H 5.53 -2.13 1.23; H -0.75 1.28 1.14; H 5.25 0.55 1.23; H -0.46 -1.42 1.14; H -2.33 2.47 0.21; H -1.06 3.97 1.13; H 1.76 -2.54 0.48; H -5.41 2.13 0.56; H 1.17 2.85 0.48; H 1.46 0.15 0.47; H -4.83 -3.25 0.57; H -2.05 -0.22 0.22"}}}, "barriers": {"rates": "By transition-state theory for one atom, at kT/h over the highest in free energy of the top and the two states, with no tunnelling or count of equivalent paths. Only that atom vibrates, harmonically and as in rev-vdW-DF2, with modes under 50 cm⁻¹ raised to that. At a top it has the two modes across its own motion.", "°C": [200, 300, 400], "from the face to the shallow state": {"route": "PET-MAD's route has 1 saddle. DFT tried the tops of 3 routes.", "inward": {"no_single_barrier_or_rate": "In rev-vdW-DF2 on the structures' mesh, the route passes a minimum 0.47 eV under this state, at a depth of -1.1 Å, from which it has to climb 1.45 eV. That minimum would hold the atom, and the top's height wouldn't give the time that this way takes.", "top_over_this_state_eV": {"rev-vdW-DF2": 0.97, "RPBE": 0.88, "BEEF-vdW": 0.91, "r²SCAN+rVV10": 0.99, "range": "0.11 eV, 12% of their mean size"}}, "outward": {"barrier_eV": {"rev-vdW-DF2": 0.3, "RPBE": 0.28, "BEEF-vdW": 0.3, "r²SCAN+rVV10": 0.31, "range": "0.03 eV, 10% of their mean size"}, "rev-vdW-DF2_zero_point_change_to_the_top_eV": 0.04, "rev-vdW-DF2_prefactor_at_300_°C_per_s": "9.3e+12", "log10_rate_constant_per_s": {"rev-vdW-DF2": [9.3, 10.0, 10.4], "RPBE": [9.6, 10.2, 10.6], "BEEF-vdW": [9.3, 10.0, 10.5], "r²SCAN+rVV10": [9.2, 9.9, 10.4], "range": [0.4, 0.3, 0.2]}}, "top_in_rev-vdW-DF2": {"depth_Å": -0.02, "height_over_the_clean_face's_outermost_atoms_Å": -0.52, "nearest_neighbours_Å": {"Ru": [1.69, 1.69, 1.69], "H": [1.84]}, "nearest_other_guest_Å": 1.84, "bader_charge_e": -0.22, "largest_move_of_a_film_atom_Å": 0.22, "strain_energy_of_the_film_without_its_guests_on_the_structures_mesh_eV": 0.96, "wavenumbers_cm-1": "1698 1845", "it_and_its_neighbours_Å": "H 0.00 0.00 -0.52; Ru 0.29 1.51 0.19; Ru 0.60 -1.41 0.19; Ru -1.19 -0.13 -1.72; H 0.29 0.03 1.30; H 5.10 1.92 0.20; H -0.02 2.85 1.34; H -5.60 -1.97 1.11; H 0.60 -2.79 1.34; H -5.31 -4.66 1.11; H 5.39 -0.78 0.20; H -5.89 0.72 1.11; H -3.95 2.29 0.45; H 2.40 -1.11 0.57; H -3.66 -0.40 0.46; H -3.38 -3.09 0.45; H 2.10 1.59 0.58; H 4.79 4.61 0.21"}, "minima_on_its_two_sides_in_rev-vdW-DF2": {"outer": {"is": "with a further guest on another site", "depth_Å": -1.14, "eV_against_the_top_on_the_structures_mesh": -1.45}, "inner": {"is": "shallow", "depth_Å": 0.63, "eV_against_the_top_on_the_structures_mesh": -0.32}}}, "from the shallow state to the deep state": {"route": "PET-MAD's route has 9 saddles, of which DFT tried the highest 4. DFT tried the tops of 2 routes.", "inward": {"no_single_barrier_or_rate": "On PET-MAD the route passes a minimum 0.6 eV under this state, at a depth of -0.6 Å, from which it has to climb 1.3 eV. If it is that deep, it would hold the atom, and the top's height wouldn't give the time that this way takes.", "top_over_this_state_eV": {"rev-vdW-DF2": 0.65, "RPBE": 0.64, "BEEF-vdW": 0.64, "r²SCAN+rVV10": 0.68, "range": "0.04 eV, 6% of their mean size"}}, "outward": {"no_single_barrier_or_rate": "In rev-vdW-DF2 on the structures' mesh, the route passes a minimum 0.66 eV under this state, at a depth of -0.6 Å, from which it has to climb 0.98 eV. That minimum would hold the atom, and the top's height wouldn't give the time that this way takes.", "top_over_this_state_eV": {"rev-vdW-DF2": 0.65, "RPBE": 0.64, "BEEF-vdW": 0.64, "r²SCAN+rVV10": 0.69, "range": "0.05 eV, 8% of their mean size"}}, "top_in_rev-vdW-DF2": {"depth_Å": 1.74, "height_over_the_clean_face's_outermost_atoms_Å": -2.46, "nearest_neighbours_Å": {"Ru": [1.67, 1.67, 1.68]}, "nearest_other_guest_Å": 3.1, "bader_charge_e": -0.17, "largest_move_of_a_film_atom_Å": 0.15, "strain_energy_of_the_film_without_its_guests_on_the_structures_mesh_eV": 0.81, "wavenumbers_cm-1": "1761 1795", "it_and_its_neighbours_Å": "H 0.00 0.00 -2.46; Ru -0.96 1.35 -2.24; Ru -0.65 -1.53 -2.25; Ru 1.54 0.16 -3.10; H -2.13 -2.97 0.21; H 4.41 3.21 1.18; H 5.14 -2.16 1.23; H -1.14 1.21 1.13; H 4.87 0.52 1.23; H -0.85 -1.43 1.13; H -2.72 2.44 0.21; H -0.57 -4.15 1.14; H 1.38 -2.57 0.47; H -5.81 2.09 0.57; H 0.80 2.80 0.47; H 1.06 0.11 0.44; H -5.23 -3.29 0.57; H -2.45 -0.27 0.23"}, "minima_on_its_two_sides_in_rev-vdW-DF2": {"outer": {"is": "shallow", "depth_Å": 0.79, "eV_against_the_top_on_the_structures_mesh": -0.44}, "inner": {"is": "deep", "depth_Å": 2.91, "eV_against_the_top_on_the_structures_mesh": -0.64}}}}, "doubts": ["Some of these results are doubtful; see the notes after them."], "notes_on_the_results": {"doubts": ["The state on the face isn't the lowest that was found. A structure with a further guest on another site lies 0.47 eV lower, in rev-vdW-DF2 on the structures' mesh, and such structures weren't sought for themselves.", "The top before the shallow state may be too high, as another route couldn't be settled in DFT. The search hadn't ended after 80 DFT calculations."]}, "run_times": ["rev-vdW-DF2 single points on a crystal at several volumes in VASP (2 atoms): 370 s on 16 vCPUs (AMD EPYC).", "RPBE single points on a crystal at several volumes in VASP (2 atoms): 45 s on 16 vCPUs (AMD EPYC).", "BEEF-vdW single points on a crystal at several volumes in VASP (2 atoms): 384 s on 16 vCPUs (AMD EPYC).", "r²SCAN+rVV10 single points on a crystal at several volumes in VASP (2 atoms): 132 s on 16 vCPUs (AMD EPYC).", "a search with the learned potential PET-MAD, 9 runs (78 to 93 atoms): 15 to 4,827 s each on 16 vCPUs (AMD EPYC, Intel Xeon).", "rev-vdW-DF2 relaxation of a slab in VASP, with the learned potential PET-MAD choosing the steps, 27 runs (78 to 93 atoms): 694 to 10,261 s each on 16 vCPUs (AMD EPYC, Intel Xeon).", "rev-vdW-DF2 single point on a slab in VASP, with Bader's charges by critic2, 10 runs (78 to 93 atoms): 1,188 to 2,764 s each on 16 vCPUs (AMD EPYC, Intel Xeon).", "RPBE, BEEF-vdW and r²SCAN+rVV10 single points on a slab in VASP, 6 runs (78 to 93 atoms): 5,779 to 9,181 s each on 16 vCPUs (AMD EPYC).", "rev-vdW-DF2 test for spin in VASP (78 atoms): 2,540 s on 16 vCPUs (AMD EPYC).", "rev-vdW-DF2 test for spin, force constants of a guest, and single point without it in VASP, 5 runs (93 atoms): 4,520 to 7,263 s each on 16 vCPUs (AMD EPYC, Intel Xeon).", "rev-vdW-DF2 search for a saddle in VASP, with the learned potential PET-MAD choosing the steps, 10 runs (93 atoms): 1,903 to 4,823 s each on 16 vCPUs (AMD EPYC, Intel Xeon).", "rev-vdW-DF2 relaxations from a saddle's two sides in VASP, with the learned potential PET-MAD choosing the steps, 4 runs (93 atoms): 7,602 to 10,198 s each on 16 vCPUs (AMD EPYC).", "rev-vdW-DF2 band between two minima in VASP, with the learned potential PET-MAD choosing the steps, 2 runs (93 atoms): 29,041 to 29,206 s each on 32 vCPUs (AMD EPYC).", "rev-vdW-DF2 relaxation of a molecule, and its single points in four functionals, in VASP (2 atoms): 132 s on 16 vCPUs (AMD EPYC)."]}